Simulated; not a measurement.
{"formula": "NaLi(NO3)2", "space_group": "C2/c", "property": "electric field gradients and quadrupole couplings", "method": {"name": "r²SCAN", "program": "dft", "known_error": "In our tests on 74 crystals, 83 quadrupole couplings of various elements lay typically 10% from the measured ones, and within 25% four times in five, though small ones can be far off."}, "notes": ["The gradients are for atoms at rest. Vzz is the tensor's principal value of largest size. A coupling is the size of eQVzz/h, for the isotope's tabulated quadrupole moment Q (Stone, IAEA, INDC(NDS)-0833, 2021). A site's number counts its element's sites in the structure's order.", "The remaining notes are on the crystal's structure and ground state.", "The gap in r²SCAN is typically 20 to 30% too narrow, by our tests."], "caution": "Some of these results are doubtful; see the notes after them.", "values": {"sites": {"Na": {"Vzz_1e21_V_per_m2": 0.85, "asymmetry": 0.46, "Vzz_axis": "along b", "isotope": "23Na", "quadrupole_coupling_size_MHz": 2.14, "highest_NQR_line_MHz": 1.11}, "Li": {"Vzz_1e21_V_per_m2": -0.025, "asymmetry": 0.45, "isotope": "7Li", "quadrupole_coupling_size_MHz": 0.024, "highest_NQR_line_MHz": 0.012}, "N": {"Vzz_1e21_V_per_m2": -0.3, "asymmetry": 0.78, "isotope": "14N", "quadrupole_coupling_size_MHz": 0.146, "highest_NQR_line_MHz": 0.138}, "O1": {"Vzz_1e21_V_per_m2": 22.0, "asymmetry": 0.77, "isotope": "17O", "quadrupole_coupling_size_MHz": 13.6, "highest_NQR_line_MHz": 3.73}, "O2": {"Vzz_1e21_V_per_m2": 21.3, "asymmetry": 0.91, "isotope": "17O", "quadrupole_coupling_size_MHz": 13.2, "highest_NQR_line_MHz": 3.53}, "O3": {"Vzz_1e21_V_per_m2": 21.8, "asymmetry": 0.83, "isotope": "17O", "quadrupole_coupling_size_MHz": 13.5, "highest_NQR_line_MHz": 3.67}}}, "structure": {"cell": {"a": 8.09, "b": 9.611, "c": 5.961, "beta": 105.04}, "sites": [["Na", "4e", 0, 0.1261, 0.25], ["Li", "4e", 0, 0.5959, 0.25], ["N", "8f", 0.2507, 0.3566, 0.243], ["O", "8f", 0.1175, 0.4119, 0.118], ["O", "8f", 0.1357, 0.0696, 0.6335], ["O", "8f", 0.2333, 0.2732, 0.7543]], "relaxed_in": "r²SCAN", "starting_structure": "a calculated one from the Alexandria database"}, "ground_state": {"method": "r²SCAN", "program": "dft", "energy_above_hull_meV_per_atom": 30, "magnetic_order": "none"}, "notes_on_the_results": {"notes": ["Where the asymmetry is near 1, Vzz's sign and axis say little."]}, "run_times": {"this_property": ["r²SCAN single point with electric field gradients (20 atoms, 200 k-points): 4 s on 16 vCPUs (AMD EPYC)."]}}